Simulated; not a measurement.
{"material": "A free film of antipolar orthorhombic (Pbca) Hf0.5Zr0.5O2 with (001) faces, 8 layers of cations thick, at its crystal's own lattice, bare", "series": ["A free film of Hf0.5Zr0.5O2 with faces that come from the fluorite cube's {100}, 8 layers of cations thick, at its crystal's own lattice, bare. What changes is the phase and its face.", "A free film of antipolar orthorhombic (Pbca) Hf0.5Zr0.5O2 with (001) faces, at its crystal's own lattice, bare. What changes is the thickness.", "A free film of a compound in the phase antipolar orthorhombic (Pbca) with (001) faces, 8 layers of cations thick, at its crystal's own lattice, bare. What changes is the compound."], "method": "Plane-wave PAW DFT in VASP 6.6.1, with static nuclei and a 600 eV cutoff, on a neutral periodic film of Hf16Zr16O64 with 14 Å of vacuum and a dipole correction. It was cut from the crystal's r²SCAN+rVV10 structure (indexed on a cell of 10.024, 5.238 and 5.063 Å at 90.0°, 90.0° and 90.0°), with a face of 5.238 × 10.024 Å at 90.0°. Hf and Zr fill alternate planes, which cross the film. Energies are on a 2×1 k-mesh that is shifted off Γ. Levels are on a 2×2 one with Γ, which can miss a band's edge, and so are HSE06's energies, as differences from r²SCAN+rVV10's. One-shot HSE06 is HSE06's energy and levels on r²SCAN+rVV10's orbitals, without self-consistency. There is no vibrational energy, substrate or electrode. The learned potential PET-MAD, with an electrostatic term of ours, relaxed 1650 arrangements of a face on 5 cuts of the crystal, with the inside held, and then 82 whole films. It also relaxed 12 starts made from the forms that like films take at another thickness or strain, in a smaller cell or in a like compound, or from its own with Hf and Zr exchanged. With steps from PET-MAD, r²SCAN+rVV10 relaxed 6 structures, and this is the lowest that keeps the phase. The others ended +0.10, +0.32, +0.61, +0.70 and +0.90 eV from it. No larger cell was searched, and no other phase unless this film or a like one fell into it. Every atom was free, with no symmetry. The other functionals' values are single points on that structure and on its crystal's. By our own marks, a film keeps its phase if at most a twentieth of its middle layers' bonds break, as few are new, and as vectors they lie within 0.35 Å of the crystal's on average. A bond that moves by over 1.2 Å counts as broken.", "known_errors": ["r²SCAN+rVV10's bare surface energies, as means over Wulff shapes, against 17 measured on oxides, nearly all by calorimetry on powders: 28% off on average (our mark is 25%), and 7 are too large in size; the changes between them are 79% off (mark 50%), and 37 of 49 go the right way. This missed our marks. The measurements disagree too: monoclinic ZrO2 has 3.45 J/m² by its heat of solution (Radha et al., 2009), and 1.93 by that of adsorbing water (Drazin and Castro, 2015).", "r²SCAN+rVV10's shifts of the outer atoms, against 18 from diffraction on TiO2, Al2O3, MgO and ZnO: 64% off on average (our mark is 40%), and 12 are too large in size; 16 of 18 have the right sign. This missed our marks.", "The crystals' ionisation energies in HSE06, one-shot or self-consistent, against 9 from photoemission on oxides and GaN: 7% off on average (our mark is 10%), and 3 are too large in size; the changes between them are 71% off (mark 50%), and 24 of 27 go the right way. This missed our marks.", "A search with twice the effort, from another seed, found a lower form, by over 0.02 J/m², in 0 of 40 bare films that keep their phase. The largest gain was 0.00 J/m², or 0% of their mean surface energy.", "The records give the forms so found, but a film with no such start may have missed as much.", "In PBEsol, Quantum ESPRESSO's energies for each area differ from VASP's by 1.1% on average, in 82 of our bare films.", "On average over the 306 of our bare Hf0.5Zr0.5O2 films that had both, one-shot HSE06 differs from self-consistent HSE06 by 0.2% in the energy for each area, +0.05 eV (+0.6%) in the ionisation energy and +0.13 eV (+2.4%) in the gap."], "doubts": ["It was cut through a plane of cations, which left at least one face grooved or stepped, with its outer plane only partly filled. Its layers here are equal groups of cations in order of their heights as cut, and one may span two planes."], "thickness_at_the_crystal's_density_nm": 2.03, "r²SCAN+rVV10_phase": "Of the 156 bonds that its middle has as cut, it has broken 0, and it has made 0 new. As vectors they lie 0.05 Å from the crystal's. The coordination there is 6.8. So it keeps its phase.", "energies": {"about": "The film's energy over that of its crystal, for the area of its two faces, so it's their mean.", "surface_energy_J_per_m2": {"r²SCAN+rVV10": 2.084, "r²SCAN": 1.809, "PBEsol": 1.662, "LDA": 1.907, "one-shot HSE06": 1.655, "spread_as_percent_of_the_main_value": 21}, "the_compound's_usual_phase": "monoclinic (P2₁/c)", "the_film's_energy_over_that_phase's_crystal_meV_per_cation": {"r²SCAN+rVV10": 448.8, "r²SCAN": 411.9, "PBEsol": 381.6, "LDA": 417.8, "one-shot HSE06": 394.0}, "its_own_crystal's_part_of_that_meV_per_cation": {"r²SCAN+rVV10": 22.0, "r²SCAN": 41.3, "PBEsol": 41.1, "LDA": 27.2, "one-shot HSE06": 55.1}}, "r²SCAN+rVV10_stress": {"about": "The film's stress beyond its crystal's, as the mean of its two faces. It's positive where a face would shrink, and x is along the cell's first axis.", "surface_stress_N_per_m": {"xx": -1.14, "yy": 1.28, "xy": 0.0}}, "levels_eV": {"the_top's_vacuum_over_the_bottom's": {"r²SCAN+rVV10": 0.0, "r²SCAN": 0.0, "PBEsol": 0.0, "LDA": 0.0}, "about_the_edges": "Against the vacuum beside each face. The film's own edges are its last filled and first empty levels, wherever in the film they lie. The crystal's edges are those of the bulk, placed by the mean potential at the middle layers' cations, so they leave out surface states and confinement.", "the_film's_own_edges": {"r²SCAN+rVV10": {"top": {"ionisation_energy": 7.09, "electron_affinity": 3.25}, "bottom": {"ionisation_energy": 7.1, "electron_affinity": 3.25}, "gap": 3.85}, "one-shot HSE06": {"top": {"ionisation_energy": 7.85, "electron_affinity": 2.81}, "bottom": {"ionisation_energy": 7.85, "electron_affinity": 2.81}, "gap": 5.04}}, "the_crystal's_edges": {"r²SCAN+rVV10": {"top": {"ionisation_energy": 7.78, "electron_affinity": 3.22}, "bottom": {"ionisation_energy": 7.78, "electron_affinity": 3.23}, "gap": 4.55}, "one-shot HSE06": {"top": {"ionisation_energy": 8.53, "electron_affinity": 2.75}, "bottom": {"ionisation_energy": 8.53, "electron_affinity": 2.75}, "gap": 5.78}}, "a_triplet's_energy_over_this_state_in_r²SCAN+rVV10": "about 4.1. "}, "r²SCAN+rVV10_structure": {"about": "Coordinations are Hoppe's effective ones, with their weighted bond lengths. An anion's charge is Bader's, with its hydrogens'. A face's anions are those down to 1.2 Å under its outer layer of cations.", "space_group_within_0.05_A": "Pc", "its_cut_leaves_two_like_faces": true, "the_crystal": {"coordination": 6.9, "bond_A": 2.141, "bader_charge_e": 2.67, "anions": ["8 O on 3 cations at 2.11 Å, -1.33 e", "8 O on 4 cations at 2.18 Å, -1.34 e"]}, "layers_of_cations_from_the_top": {"coordination": [5.6, 6.7, 6.8, 6.9, 6.9, 6.8, 6.7, 5.6], "bond_A": [2.086, 2.137, 2.141, 2.141, 2.141, 2.141, 2.137, 2.086], "bader_charge_e": [2.59, 2.65, 2.67, 2.67, 2.67, 2.67, 2.65, 2.59]}, "each_face's_anions_and_any_foreign_ones_inside": {"top": ["2 O on 2 cations at 1.98 Å, -1.22 e", "4 O on 3 cations at 2.12 Å, -1.30 e", "2 O on 4 cations at 2.19 Å, -1.34 e"], "bottom": ["2 O on 2 cations at 1.98 Å, -1.22 e", "4 O on 3 cations at 2.12 Å, -1.30 e", "2 O on 4 cations at 2.19 Å, -1.34 e"]}, "cell_A": [[5.238, 0.0, 0.0], [0.0, 10.024, 0.0], [0.0, 0.0, 35.4]], "fractional_positions": {"O": "0.2921 0.7060 0.8026; 0.7967 0.7931 0.8023; 0.7323 0.5030 0.7527; 0.2361 0.9994 0.7520; 0.2132 0.4890 0.7499; 0.7146 0.0151 0.7493; 0.7005 0.7538 0.7328; 0.2002 0.7447 0.7327; 0.6168 0.2909 0.7000; 0.1194 0.2074 0.6988; 0.7703 0.5233 0.6794; 0.2692 0.9777 0.6785; 0.2434 0.4752 0.6782; 0.7430 0.0261 0.6774; 0.3872 0.7045 0.6607; 0.8880 0.7932 0.6592; 0.8843 0.2901 0.6268; 0.3818 0.2087 0.6258; 0.7481 0.5239 0.6079; 0.2486 0.9783 0.6072; 0.2708 0.4774 0.6071; 0.7715 0.0244 0.6064; 0.1361 0.7090 0.5891; 0.6324 0.7896 0.5877; 0.6319 0.2901 0.5552; 0.1350 0.2087 0.5541; 0.7714 0.5240 0.5364; 0.2711 0.9779 0.5358; 0.2480 0.4778 0.5357; 0.7478 0.0239 0.5351; 0.3839 0.7085 0.5176; 0.8870 0.7902 0.5165; 0.8870 0.2902 0.4835; 0.3839 0.2085 0.4824; 0.7477 0.5239 0.4649; 0.2479 0.9778 0.4644; 0.2710 0.4779 0.4642; 0.7713 0.0239 0.4637; 0.1349 0.7087 0.4459; 0.6318 0.7901 0.4448; 0.6323 0.2895 0.4123; 0.1360 0.2090 0.4110; 0.7713 0.5244 0.3936; 0.2706 0.9774 0.3929; 0.2484 0.4783 0.3928; 0.7480 0.0239 0.3921; 0.3816 0.7087 0.3742; 0.8840 0.7900 0.3732; 0.8878 0.2932 0.3408; 0.3869 0.2045 0.3394; 0.7427 0.5261 0.3226; 0.2432 0.9752 0.3218; 0.2690 0.4777 0.3216; 0.7701 0.0233 0.3207; 0.1192 0.7074 0.3012; 0.6166 0.7909 0.3000; 0.2000 0.2447 0.2674; 0.7002 0.2539 0.2672; 0.7142 0.5151 0.2507; 0.2129 0.9890 0.2502; 0.2357 0.4995 0.2480; 0.7320 0.0031 0.2474; 0.7962 0.2931 0.1978; 0.2915 0.2062 0.1974", "Zr": "0.4801 0.8463 0.7762; 0.9701 0.9119 0.7169; 0.9683 0.3890 0.7147; 0.5417 0.3827 0.6436; 0.5440 0.8759 0.6420; 0.9754 0.3839 0.5723; 0.9762 0.8843 0.5709; 0.5439 0.3828 0.5007; 0.5439 0.8828 0.4993; 0.9761 0.3843 0.4292; 0.9753 0.8838 0.4278; 0.5438 0.3759 0.3580; 0.5415 0.8827 0.3565; 0.9681 0.8891 0.2853; 0.9698 0.4120 0.2831; 0.4797 0.3463 0.2238", "Hf": "0.9804 0.6526 0.7739; 0.4707 0.5905 0.7166; 0.4680 0.1086 0.7137; 0.0425 0.1147 0.6433; 0.0447 0.6195 0.6423; 0.4750 0.1133 0.5722; 0.4749 0.6126 0.5709; 0.0447 0.1144 0.5007; 0.0447 0.6143 0.4993; 0.4748 0.1125 0.4292; 0.4749 0.6133 0.4278; 0.0445 0.1195 0.3577; 0.0423 0.6146 0.3568; 0.4677 0.6087 0.2864; 0.4704 0.0905 0.2835; 0.9800 0.1527 0.2261"}}, "run_times": ["a crystal's r²SCAN+rVV10 relaxation in VASP, with steps from PET-MAD, 2 runs (12 to 24 atoms): 255 to 538 s each on 16 vCPUs (AMD EPYC).", "a search of the faces with the learned potential PET-MAD, 6 runs (96 atoms): 280 to 1,111 s each on 16 vCPUs (AMD EPYC, Intel Xeon).", "a film's r²SCAN+rVV10 relaxation in VASP, with steps from PET-MAD, 6 runs (96 atoms): 716 to 1,636 s each on 32 vCPUs (AMD EPYC, Intel Xeon).", "relaxations with the learned potential PET-MAD, 3 runs (96 atoms): 58 to 119 s each on 8 vCPUs (AMD EPYC).", "a film's single points in VASP, in r²SCAN+rVV10, r²SCAN, PBEsol and the LDA, with Bader's charges by critic2 (96 atoms): 3,323 s on 32 vCPUs (Intel Xeon).", "a film's r²SCAN+rVV10 single point in VASP, as a triplet (96 atoms): 2,914 s on 32 vCPUs (Intel Xeon).", "a film's one-shot HSE06 single point in VASP, after one in r²SCAN+rVV10 (96 atoms): 3,019 s on 32 vCPUs (AMD EPYC).", "a crystal's single points in VASP, in r²SCAN+rVV10, r²SCAN, PBEsol and the LDA, with Bader's charges by critic2 (24 atoms): 455 s on 8 vCPUs (AMD EPYC).", "a crystal's one-shot HSE06 single point in VASP, after one in r²SCAN+rVV10, 2 runs (24 atoms): 251 to 337 s each on 16 vCPUs (AMD EPYC).", "a crystal's single points in VASP, in r²SCAN+rVV10, r²SCAN, PBEsol and the LDA, with Bader's charges by critic2, 2 runs (12 to 24 atoms): 322 to 362 s each on 16 vCPUs (AMD EPYC).", "a crystal's one-shot HSE06 single point in VASP, after one in r²SCAN+rVV10 (12 atoms): 210 s on 8 vCPUs (AMD EPYC)."]}